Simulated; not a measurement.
{"formula": "Cs2K3NaBr6", "space_group": "C2/m", "property": "spin–orbit splittings at the band edges", "method": {"name": "r²SCAN with spin–orbit coupling", "program": "dft", "known_error": "In our tests on 11 semiconductors with no atom heavier than tellurium, r²SCAN's split-off energies were typically 5% under the measured ones (in Carrier and Wei, arXiv:cond-mat/0403409), while its gaps are usually too narrow, and its spin splittings have had only one test against measurement (Sakano et al., arXiv:1205.3005)."}, "notes": ["The bands, and so the gap, were made self-consistent with spin–orbit coupling, with no atom moved.", "The crystal has an inversion, which with time reversal keeps every level twofold, so no band's spins are split.", "The remaining notes are on the crystal's structure and ground state.", "The gap of a halide in r²SCAN+rVV10 is typically 25 to 35% too narrow, by our tests."], "caution": "Some of these results are doubtful; see the notes after them.", "values": {"r²SCAN_gap_without_the_coupling_eV": 4.87, "r²SCAN_gap_with_the_coupling_eV": 4.73, "valence_top_at": "Γ", "conduction_bottom_at": "Γ", "valence_spin_splitting_meV": 0, "valence_spin_splitting_coefficient_α_eV_Å": 0, "conduction_spin_splitting_meV": 0, "conduction_spin_splitting_coefficient_α_eV_Å": 0}, "structure": {"cell": {"a": 8.288, "b": 14.244, "c": 8.124, "beta": 109.81}, "sites": [["Cs", "4g", 0, 0.1662, 0], ["K", "2c", 0, 0, 0.5], ["K", "4h", 0, 0.3291, 0.5], ["Na", "2b", 0, 0.5, 0], ["Br", "4i", 0.2918, 0, 0.2505], ["Br", "8j", 0.2405, 0.3477, 0.2629]], "relaxed_in": "r²SCAN+rVV10", "starting_structure": "a calculated one from the Alexandria database"}, "ground_state": {"method": "r²SCAN+rVV10", "program": "dft", "energy_above_hull_meV_per_atom": 52, "magnetic_order": "none"}, "notes_on_the_results": {"notes": ["Without the coupling, the valence edge at Γ has three levels within 57 meV. With it, the second pair of levels there lies 33 meV lower than the first, and the third 254 meV lower. The closest fit to one threefold level has a split-off energy of 233 meV. That doesn't count as a value, since without the coupling another level lies only 142 meV beyond them, and may be among those pairs.", "Without the coupling, the conduction edge isn't a threefold level that lies clear of the other bands, so it gets no split-off energy."]}, "run_times": {"this_property": ["r²SCAN single point, 2 runs (12 atoms): 11 s (3×3×3 k-mesh) and 32 s (100 k-points) on 4 vCPUs (Intel Xeon).", "r²SCAN single point with band energies (12 atoms, 3×3×3 k-mesh, bands at 75 k-points): 13 s on 16 vCPUs (Intel Xeon).", "r²SCAN single point with band energies (12 atoms, 3×3×3 k-mesh, bands at 5 k-points): 11 s on 4 vCPUs (Intel Xeon).", "r²SCAN+SOC single point with band energies (12 atoms, 3×3×3 k-mesh, with a search for the band edges over many further k-points): 23 s on 16 vCPUs (Intel Xeon).", "Together these used 13 vCPU-minutes."]}}